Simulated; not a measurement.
{"formula": "K4Be3O5", "space_group": "C2/c", "property": "dielectric response", "method": {"name": "r²SCAN perturbation theory, at 0 K", "program": "dft", "known_error": "In our tests against measurements, in r²SCAN, electronic permittivities of main-group and closed-shell compounds were typically 4% too high (65 crystals), and static ones under 20 were 4% off (85, mostly measured at room temperature)."}, "notes": ["The indices and the reflectance, at normal incidence, hold well below the gap and above the vibrations, and the polarisability is by Clausius and Mossotti's relation. A single permittivity is a mean over directions, and the single index and the reflectance follow from the mean electronic permittivity. The principal indices are listed lowest first, and the birefringence is their spread.", "Tensors have x along a and y in the plane of a and b, and a Born tensor is that of the atom at its site's listed position, with a row for each direction of the field. An element's sites are numbered in the structure's order.", "The listed frequencies are harmonic, at Γ and transverse, with each degenerate set given once. Stability away from Γ wasn't calculated.", "The remaining notes are on the crystal's structure and ground state.", "The gap in r²SCAN is typically 20 to 30% too narrow, by our tests."], "structure": {"cell": {"a": 10.28, "b": 7.214, "c": 10.733, "beta": 118.1}, "sites": [["K", "8f", 0.1659, 0.107, 0.0937], ["K", "8f", 0.1726, 0.4203, 0.5767], ["Be", "4e", 0, 0.2314, 0.25], ["Be", "4e", 0, 0.5197, 0.25], ["Be", "4e", 0, 0.8096, 0.25], ["O", "4e", 0, 0.021, 0.25], ["O", "8f", 0.052, 0.324, 0.8783], ["O", "8f", 0.1274, 0.3609, 0.2672]], "relaxed_in": "r²SCAN", "starting_structure": "a calculated one from the Materials Project"}, "values": {"static_permittivity": 7.75, "electronic_permittivity": 2.56, "ionic_permittivity": 5.19, "refractive_index": 1.6, "principal_refractive_indices": [1.593, 1.599, 1.607], "birefringence": 0.014, "reflectance_below_the_gap": 0.053, "electronic_polarisability_Å3_per_formula_unit": 14.3, "static_permittivity_tensor": [[6.89, 0, 0.52], [0, 7.93, 0], [0.52, 0, 8.43]], "electronic_permittivity_tensor": [[2.56, 0, -0.01], [0, 2.58, 0], [-0.01, 0, 2.54]], "born_charges_e": [{"site": "K1", "mean": 1.15, "tensor": [[1.17, -0.06, 0.01], [-0.06, 1.1, -0.12], [0, -0.1, 1.18]]}, {"site": "K2", "mean": 1.16, "tensor": [[1.17, -0.03, -0.01], [-0.02, 1.07, -0.08], [0, -0.07, 1.23]]}, {"site": "Be1", "mean": 1.37, "tensor": [[1.54, 0, 0.11], [0, 2.12, 0], [0.12, 0, 0.44]]}, {"site": "Be2", "mean": 1.54, "tensor": [[1.27, 0, 0.02], [0, 2.07, 0], [0.03, 0, 1.27]]}, {"site": "Be3", "mean": 1.42, "tensor": [[0.59, 0, -0.08], [0, 2.19, 0], [-0.08, 0, 1.48]]}, {"site": "O1", "mean": -1.76, "tensor": [[-1.33, 0, -0.01], [0, -2.76, 0], [-0.01, 0, -1.21]]}, {"site": "O2", "mean": -1.79, "tensor": [[-1.34, 0.02, 0.05], [0.03, -1.96, 0.04], [0.07, 0.03, -2.08]]}, {"site": "O3", "mean": -1.79, "tensor": [[-2.03, 0.04, -0.07], [0.01, -2.02, -0.02], [-0.1, -0.01, -1.32]]}], "infrared_active_frequencies_cm-1": [66, 75, 83, 97, 114, 120, 134, 145, 159, 163, 177, 183, 192, 206, 211, 257, 299, 320, 443, 471, 497, 544, 561, 563, 626, 642, 681, 755, 778, 909, 936, 1052, 1145], "permittivity_that_each_adds": [0.1, 0.71, 0.65, 0.02, 0.0, 0.04, 0.47, 0.0, 0.69, 0.17, 0.09, 0.39, 0.54, 0.49, 0.03, 0.01, 0.04, 0.04, 0.01, 0.01, 0.0, 0.0, 0.11, 0.0, 0.06, 0.04, 0.0, 0.01, 0.23, 0.09, 0.08, 0.0, 0.07], "other_optical_frequencies_cm-1": [70, 82, 86, 91, 96, 102, 120, 121, 142, 150, 151, 170, 174, 178, 181, 195, 206, 213, 259, 302, 312, 450, 468, 496, 545, 556, 560, 627, 654, 679, 750, 778, 936, 953, 1051, 1142], "highest_polar_longitudinal_frequency_cm-1": 1204}, "ground_state": {"method": "r²SCAN", "program": "dft", "energy_above_hull_meV_per_atom": 0, "magnetic_order": "none"}, "notes_on_the_results": {"notes": ["Of the 5.19 that the ions add to the mean permittivity, 0.71 comes from the vibration at 75 cm⁻¹ (kinetic energy 84% K and 13% O), 0.69 from that at 159 cm⁻¹ (61% O and 32% K) and 0.65 from that at 83 cm⁻¹ (74% O and 21% K). The lowest vibration that adds 0.1 or more is at 66 cm⁻¹ (99% K), and adds 0.10. The polar vibrations' mean frequency, weighted by what each adds and taken over inverse squares, is 121 cm⁻¹.", "The lowest optical vibration's kinetic energy is 99% K, and the highest one's 68% Be and 32% O.", "The structure's symmetry forbids piezoelectricity."]}, "run_times": {"this_property": ["r²SCAN DFPT Γ-point phonons, permittivity and Born charges with their ground state (24 atoms, 40 k-points, further k-points of its own for the field's response): 47 s on 16 vCPUs (AMD EPYC)."]}}